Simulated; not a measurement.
{"subject": "InAs with C on 3.12% of the In sites (5.6×10²⁰ cm⁻³)", "series": ["Dopants on 3.12% of the In sites of InAs (5.6×10²⁰ cm⁻³)", "C on In in InAs"], "host": {"name": "InAs", "space_group": "F-43m", "conventional_vectors_ang": {"a": [6.082, 0.0, 0.0], "b": [0.0, 6.082, 0.0], "c": [0.0, 0.0, 6.082]}, "about": "Its lattice was relaxed beforehand in our DFT code, with r²SCAN+rVV10.", "conduction_edge_at": "Γ", "valence_edge_at": "Γ"}, "cell": {"about": "One neutral dopant in a periodic cell with the undoped lattice, so the dopants form an ordered array, all of them substitutional, with no pairs, clusters or compensating defects. It doesn't show whether so much can be dissolved, or how much of it would be active in a real sample. In particular, one neutral dopant can't form a negative DX centre by taking another's electron.", "formula": "In31As32C", "nearest_dopants_apart_ang": 12.2, "vectors_ang": [[12.165, 0.0, 0.0], [0.0, 12.165, 0.0], [0.0, 0.0, 12.165]]}, "structure": {"method": "r²SCAN in VASP 6.6.1 (our patched build), on a k-mesh of 3×3×3, through Γ, with our own optimiser. PBEsol first relaxed 6 starts with no symmetry in a cell of 64 atoms: the dopant on its site, with its neighbours moved out or in, with a bond broken in either of two ways, and shaken. r²SCAN then relaxed the lowest few there, each with the symmetry that it nearly had, and the best once more with no symmetry and a bond stretched. A form with less symmetry is taken only if it's lower by about 0.03 eV. In r²SCAN, a dopant whose valence differs from the replaced atom's began with a moment, and unless one is given lost it, or was lower without it. A hybrid's own relaxation, which wasn't run, might trap a carrier that this leaves free.", "site": "In site, beside 4 As", "point_group": "-43m", "keeps_the_site's_symmetry": true, "dopant's_move_ang": 0.0, "bonds_ang": ["As 2.145", "As 2.145", "As 2.145", "As 2.145"], "the_replaced_atom's_bonds_ang": ["As 2.634", "As 2.634", "As 2.634", "As 2.634"], "atoms_near_the_dopant_ang": ["C 0.000 0.000 0.000", "As 1.238 1.238 1.238", "As 1.238 -1.238 -1.238", "As -1.238 1.238 -1.238", "As -1.238 -1.238 1.238", "In -0.017 2.947 2.947", "In 0.017 2.947 -2.947", "In 0.017 -2.947 2.947", "In -0.017 -2.947 -2.947", "In 2.947 -0.017 2.947", "In 2.947 0.017 -2.947", "In 2.947 2.947 -0.017", "In 2.947 -2.947 0.017", "In -2.947 0.017 2.947", "In -2.947 -0.017 -2.947", "In -2.947 2.947 0.017", "In -2.947 -2.947 -0.017"]}, "lattice_strain": {"method": "r²SCAN in VASP 6.6.1 (our patched build): the doped cell's stress, less the undoped cell's and corrected for the plane waves' cutoff and the forces left on its atoms, over the host's stiffness. This is the strain that would free the cell, to first order, averaged over the dopant's orientations. It includes the free carriers' own effect. The bands below are at the undoped lattice, and the gap's further change is the undoped host's under this strain, in r²SCAN.", "known_error": "Against measured lattices, for 17 dopants in Si, Ge, diamond, GaAs, GaSb and two oxides, the median error in the strain over the dopants' density was 0.25 Å³, or 9%, with every sign right, which passed our check. In those oxides, Nb's in SrTiO₃ was 1% too large, and Sn's in In₂O₃ 37% too small. It has no layered host.", "mean_linear_strain_percent": -0.602, "linear_strain_over_the_dopants'_density_ang3": -10.84, "gap's_further_change_eV": 0.099}, "bands": {"method": "Each method is a self-consistent run in VASP 6.6.1 (our patched build) on the structure above, with a Gaussian smearing of 0.08 eV and no spin–orbit coupling. Our own script unfolds its orbitals by projecting them on the host's Bloch states. A doped cell's band edge is where most of the weight of the host's edge state has gone, so the dopant's own states may lie in the gap beyond it. Where the dopant splits degenerate states, an edge or valley is the mean of those that fold onto one k-point of the cell. Changes are from the same cell with no dopant, and an edge's own shift is against the mean potential at the cores of the host's atoms beyond the dopant's neighbours. A share on an atom is that of the weight within all the atoms' spheres. Carriers count as free where over half of their orbital (or 35%, if that gives a whole number of them) lies on the host's few states nearest the edge, or nearly all on its nearest dozen, and the edge itself holds some. Two filled orbitals that share one such state evenly count as one. The plane waves reach 430 eV, with the PAW files As_GW, C_GW and In_d_GW.", "known_error": "Which of a dopant's carriers are bound, and its own levels, weren't checked against measurements, and one dopant in a cell can't be a mixture of charge states. Mo on 6.25% of In₂O₃'s In sites has no free electrons here in HSE06, though measured Mo-doped films have 2 to 5×10²⁰ cm⁻³. In our tests on F in ZnO and Al in Si, a cutoff of 620 eV with finer grids moved the meta-GGAs' change of gap, Fermi level and mass by at most 1%. For Al in 54 atoms of Si, a finer k-mesh moved HSE06's by 3%, 1% and under 1%. The array's shape matters. For 147 dopants in two shapes of cell, scaled to one concentration, r²SCAN's change of gap differed by a median of 0.012 eV (28% of it), and for one in ten by over 0.04 eV, or more than its own size. ", "HSE06, a screened hybrid": {"k_mesh": "2×2×2, shifted off Γ", "spin": "It was run without spin.", "outcome": "The dopant mixes so strongly with the host's conduction band that its electrons are neither clearly free nor clearly bound, so they are given no number, Fermi level or mass.", "undoped_gap_eV": 0.385, "conduction_edge": {"note": "It isn't well defined, since the dopant spreads its weight over levels that lie well apart.", "split_between": [{"shift_eV": -0.459, "weight_percent": 69}, {"shift_eV": 0.721, "weight_percent": 24}]}, "valence_edge": {"shift_eV": -0.028, "weight_kept_percent": 94, "on_the_dopant_percent": 0.4}}, "r²SCAN, a meta-GGA": {"k_mesh": "6×6×6, shifted off Γ", "spin": "It was run without spin.", "outcome": "The dopant mixes so strongly with the host's conduction band that its electrons are neither clearly free nor clearly bound, so they are given no number, Fermi level or mass.", "conduction_edge": {"note": "It isn't well defined, since the dopant spreads its weight over levels that lie well apart.", "split_between": [{"shift_eV": -0.43, "weight_percent": 68}, {"shift_eV": 0.681, "weight_percent": 25}]}, "valence_edge": {"shift_eV": -0.029, "weight_kept_percent": 94, "on_the_dopant_percent": 0.3}}, "TASK, a meta-GGA made for band gaps": {"k_mesh": "6×6×6, shifted off Γ", "spin": "It was run without spin.", "outcome": "The dopant mixes so strongly with the host's conduction band that its electrons are neither clearly free nor clearly bound, so they are given no number, Fermi level or mass.", "conduction_edge": {"note": "It isn't well defined, since the dopant spreads its weight over levels that lie well apart.", "split_between": [{"shift_eV": -0.561, "weight_percent": 61}, {"shift_eV": 0.64, "weight_percent": 32}]}, "valence_edge": {"shift_eV": -0.024, "weight_kept_percent": 94, "on_the_dopant_percent": 0.3}}, "LAK, a meta-GGA made for gaps and bonding": {"k_mesh": "6×6×6, shifted off Γ", "spin": "It was run without spin.", "outcome": "The dopant mixes so strongly with the host's conduction band that its electrons are neither clearly free nor clearly bound, so they are given no number, Fermi level or mass.", "conduction_edge": {"note": "It isn't well defined, since the dopant spreads its weight over levels that lie well apart.", "split_between": [{"shift_eV": -0.506, "weight_percent": 60}, {"shift_eV": 0.564, "weight_percent": 33}]}, "valence_edge": {"shift_eV": -0.022, "weight_kept_percent": 94, "on_the_dopant_percent": 0.4}}}, "run_times": ["PBEsol relaxation of a doped cell in VASP, 6 runs (64 atoms): 165 to 714 s each on 16 vCPUs (AMD EPYC, Intel Xeon).", "r²SCAN relaxation of a doped cell in VASP, 3 runs (64 atoms): 1,460 to 4,937 s each on 32 vCPUs (AMD EPYC).", "r²SCAN bands of the doped cell in VASP (64 atoms): 1,641 s on 32 vCPUs (AMD EPYC).", "r²SCAN stress of the doped cell in VASP (64 atoms): 3,377 s on 32 vCPUs (AMD EPYC).", "r²SCAN stress of the undoped cell in VASP (64 atoms): 1,606 s on 32 vCPUs (AMD EPYC).", "r²SCAN bands of the undoped cell in VASP (64 atoms): 2,188 s on 32 vCPUs (AMD EPYC).", "TASK bands of the doped cell in VASP (64 atoms): 1,664 s on 32 vCPUs (AMD EPYC).", "TASK bands of the undoped cell in VASP (64 atoms): 1,456 s on 32 vCPUs (AMD EPYC).", "LAK bands of the doped cell in VASP (64 atoms): 2,276 s on 32 vCPUs (AMD EPYC).", "LAK bands of the undoped cell in VASP (64 atoms): 1,239 s on 32 vCPUs (AMD EPYC).", "HSE06 bands of the doped cell in VASP (64 atoms): 10,411 s on 32 vCPUs (AMD EPYC).", "HSE06 bands of the undoped cell in VASP (64 atoms): 8,520 s on 32 vCPUs (AMD EPYC).", "HSE06 bands of the undoped cell with carriers in a uniform background in VASP (64 atoms): 9,280 s on 32 vCPUs (AMD EPYC)."]}